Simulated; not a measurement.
{"formula": "Zn4TeSe3", "space_group": "P-43m", "property": "effective masses", "method": {"name": "r²SCAN+rVV10 without spin–orbit coupling or phonons, as the bare bands' conductivity masses, averaged over each edge's carriers at 300 K", "program": "The DFT code and BoltzTraP2 26.3.1", "known_error": "In our tests against HSE06 with spin–orbit coupling, r²SCAN's mean masses were 8% off for the electrons of 12 semiconductors and 13% off for the holes of nine, which were mostly too light."}, "notes": ["The distance to the next band is the least at one k-point, among the states within 0.1 eV of the edge.", "Spin–orbit coupling on its heavy atoms can change the masses markedly.", "Spin–orbit coupling splits a degenerate valence top, and in our tests on nine cubic crystals made the holes' density-of-states mass 1.8 times lighter.", "The remaining notes are on the crystal's structure and ground state.", "The gap in r²SCAN+rVV10 is typically 20 to 30% too narrow, by our tests.", "With spin–orbit coupling a gap in r²SCAN+rVV10 is usually too narrow, so it needn't be nearer the real one than the gap without."], "values": {"electron_mass_mₑ": 0.14, "electron_density_of_states_mass_mₑ": 0.13, "effective_density_of_conduction_states_at_300_K_per_cm3": 1.2e+18, "conduction_bottom_at": "Γ", "distance_to_the_next_conduction_band_eV": 1.39, "hole_mass_mₑ": 0.61, "hole_density_of_states_mass_mₑ": 1.8, "effective_density_of_valence_states_at_300_K_per_cm3": 6.1e+19, "valence_top_at": "Γ", "distance_to_the_next_valence_band_eV": 0.0}, "structure": {"cell": {"a": 5.754}, "sites": [["Zn", "4e", 0.2591, 0.2591, 0.2591], ["Te", "1a", 0, 0, 0], ["Se", "3c", 0, 0.5, 0.5]], "relaxed_in": "r²SCAN+rVV10", "starting_structure": "an ordered model of a disordered alloy, made by putting other elements into a structure from the Materials Project or the Crystallography Open Database and relaxing it with the learned potential PET-OMat"}, "ground_state": {"method": "r²SCAN+rVV10", "program": "dft", "energy_above_hull_meV_per_atom": 20, "magnetic_order": "none"}, "notes_on_the_results": {"notes": ["Three bands meet at the valence top."]}, "run_times": {"this_property": ["r²SCAN+rVV10 single point with band energies, 2 runs (8 atoms, 54 k-points): 9 s (bands at 20 k-points) and 16 s (bands at 70 k-points) on 4 vCPUs (AMD EPYC).", "r²SCAN+rVV10 single point with band energies, 4 runs (8 atoms, 54 k-points): from 8 s (bands at 147 k-points) to 13 s (bands at 320 k-points) on 16 vCPUs (AMD EPYC), summing to 42 s.", "BoltzTraP2, band interpolation and Boltzmann transport (8 atoms, 4 bands, 366 irreducible k-points): 11 s on 4 vCPUs (Intel Xeon).", "Together these used 14 vCPU-minutes."]}}